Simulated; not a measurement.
{"formula": "Ga2TeSe2", "space_group": "Cc", "property": "dielectric response", "method": {"name": "r²SCAN perturbation theory for the field, and r²SCAN+rVV10 finite displacements for the vibrations, at 0 K", "program": "dft", "known_error": "In our tests against measurements, in r²SCAN, electronic permittivities of main-group and closed-shell compounds were typically 4% too high (65 crystals), and static ones under 20 were 4% off (85, mostly measured at room temperature)."}, "notes": ["The indices and the reflectance, at normal incidence, hold well below the gap and above the vibrations, and the polarisability is by Clausius and Mossotti's relation. A single permittivity is a mean over directions, and the single index and the reflectance follow from the mean electronic permittivity. The principal indices are listed lowest first, and the birefringence is their spread.", "Tensors have x along a and y in the plane of a and b, and a Born tensor is that of the atom at its site's listed position, with a row for each direction of the field. An element's sites are numbered in the structure's order.", "The listed frequencies are harmonic, at Γ and transverse, with each degenerate set given once. Stability away from Γ wasn't calculated.", "The static permittivity is for a cell that keeps its shape, so it leaves out any part from a piezoelectric strain.", "The values leave out spin–orbit coupling.", "The remaining notes are on the crystal's structure and ground state.", "The gap in r²SCAN+rVV10 is typically 20 to 30% too narrow, by our tests."], "caution": "The crystal's structure or ground state is in some doubt; see the notes after the results.", "structure": {"cell": {"a": 11.899, "b": 7.017, "c": 7.638, "beta": 120.88}, "sites": [["Ga", "4a", 0, 0.0547, 0], ["Ga", "4a", 0.1673, 0.3934, 0.5057], ["Te", "4a", 0.0171, 0.4164, 0.1082], ["Se", "4a", 0.2065, 0.0895, 0.6528], ["Se", "4a", 0.3642, 0.4118, 0.1246]], "relaxed_in": "r²SCAN+rVV10", "starting_structure": "a calculated one from the Open Quantum Materials Database"}, "values": {"static_permittivity": 10.9, "electronic_permittivity": 7.4, "ionic_permittivity": 3.51, "refractive_index": 2.72, "principal_refractive_indices": [2.684, 2.695, 2.781], "birefringence": 0.097, "reflectance_below_the_gap": 0.214, "electronic_polarisability_Å3_per_formula_unit": 22.2, "static_permittivity_tensor": [[10.3, 0, -1.6], [0, 10.3, 0], [-1.6, 0, 12.2]], "electronic_permittivity_tensor": [[7.26, 0, -0.16], [0, 7.26, 0], [-0.16, 0, 7.68]], "born_charges_e": [{"site": "Ga1", "mean": 2.62, "tensor": [[2.5, 0.34, 0.05], [-0.7, 2.7, 0.29], [-0.39, 0.17, 2.66]]}, {"site": "Ga2", "mean": 2.55, "tensor": [[2.47, 0.49, -0.38], [-0.55, 2.5, 0.02], [0.07, 0.49, 2.68]]}, {"site": "Te", "mean": -1.45, "tensor": [[-0.93, -0.54, 0.52], [-0.42, -1.63, -0.16], [0.38, -0.17, -1.77]]}, {"site": "Se1", "mean": -1.74, "tensor": [[-1.66, -0.61, -0.26], [-0.51, -2.31, 0.12], [-0.19, 0.1, -1.25]]}, {"site": "Se2", "mean": -1.98, "tensor": [[-2.38, 0.09, 0.07], [0.01, -1.25, 0.51], [0.13, 0.52, -2.31]]}], "infrared_active_frequencies_cm-1": [44, 48, 59, 66, 70, 77, 89, 93, 98, 100, 116, 139, 170, 178, 179, 183, 191, 197, 201, 211, 215, 224, 225, 269, 271, 277, 281], "permittivity_that_each_adds": [0.33, 0.01, 0.44, 0.16, 0.01, 0.03, 0.01, 0.01, 0.0, 0.07, 0.11, 0.05, 0.01, 0.15, 0.16, 0.37, 0.2, 0.2, 0.06, 0.29, 0.0, 0.0, 0.34, 0.23, 0.12, 0.06, 0.09], "other_optical_frequencies_cm-1": [], "highest_polar_longitudinal_frequency_cm-1": 290}, "ground_state": {"method": "r²SCAN+rVV10", "program": "dft", "energy_above_hull_meV_per_atom": 26, "magnetic_order": "none"}, "notes_on_the_results": {"notes": ["Of the 3.51 that the ions add to the mean permittivity, 0.44 comes from the vibration at 59 cm⁻¹ (kinetic energy 67% Se and 30% Ga), 0.37 from that at 183 cm⁻¹ (50% Ga and 41% Te) and 0.34 from that at 225 cm⁻¹ (57% Ga and 40% Se). The lowest vibration that adds 0.1 or more is at 44 cm⁻¹ (54% Se, 24% Te and 22% Ga), and adds 0.33. The polar vibrations' mean frequency, weighted by what each adds and taken over inverse squares, is 92 cm⁻¹.", "The lowest optical vibration's kinetic energy is 54% Se, 24% Te and 22% Ga, and the highest one's 67% Ga and 32% Se.", "The remaining notes are on the crystal's structure and ground state.", "The crystal lies 26 meV per atom above another structure of this formula, one from the Materials Project in space group I4_1md."]}, "run_times": {"this_property": ["r²SCAN+rVV10 finite-difference Γ-point phonons with their ground state (10 atoms, 60 k-points): 2.9 min on 16 vCPUs (Intel Xeon).", "r²SCAN DFPT permittivity and Born charges with their ground state (10 atoms, 60 k-points, further k-points of its own for the field's response): 44 s on 16 vCPUs (AMD EPYC).", "Together these used 58 vCPU-minutes."]}}